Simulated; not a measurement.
{"formula": "BaOs2O6", "space_group": "P-31m", "property": "effective masses", "method": {"name": "r²SCAN without spin–orbit coupling or phonons, as the bare bands' conductivity masses, averaged over each edge's carriers at 300 K", "program": "The DFT code and BoltzTraP2 26.3.1"}, "notes": ["A carrier's mass is the harmonic mean over directions.", "The distance to the next band is the least at one k-point, among the states within 0.1 eV of the edge.", "Spin–orbit coupling on its heavy atoms can change the masses markedly.", "The moments are held in their order, which a real crystal may have lost at 300 K. Another order, even of nearly the same energy, can halve or double a heavy mass.", "Coordinates of k are in the reciprocal axes of the conventional cell.", "The remaining notes are on the crystal's structure and ground state.", "The magnetic orders were compared without spin–orbit coupling, which is strong on Os, and can change which is lowest.", "r²SCAN can choose the wrong magnetic order, or give one to a crystal that really has none."], "caution": "Some of these results are doubtful; see the notes after them.", "values": {"electron_mass_mₑ": 4.7, "electron_masses_by_direction_mₑ": {"in the ab plane": 5.6, "along c": 3.6}, "electron_density_of_states_mass_mₑ": 4.0, "effective_density_of_conduction_states_at_300_K_per_cm3": 2e+20, "conduction_bottom_at": "Γ", "distance_to_the_next_conduction_band_of_its_spin_eV": 0.27, "hole_mass_mₑ": 1.2, "hole_masses_by_direction_mₑ": {"in the ab plane": 0.9, "along c": 2.9}, "hole_density_of_states_mass_mₑ": 2.0, "effective_density_of_valence_states_at_300_K_per_cm3": 6.9e+19, "valence_top_at": "near k = (0.66, −0.33, 0.01)", "distance_to_the_next_valence_band_of_its_spin_eV": 0.53}, "structure": {"cell": {"a": 5.313, "c": 5.614}, "sites": [["Ba", "1a", 0, 0, 0], ["Os", "2d", "1/3", "2/3", 0.5], ["O", "6k", 0.3828, 0, 0.3134]], "relaxed_in": "r²SCAN", "starting_structure": "a calculated one, made by putting other elements into a structure from the Materials Project or the Crystallography Open Database and relaxing it with the learned potential PET-OMat"}, "ground_state": {"method": "r²SCAN", "program": "dft", "energy_above_hull_meV_per_atom": 36, "magnetic_order": "antiferromagnetic"}, "notes_on_the_results": {"notes": ["The gap of these bands, 0.91 eV, is well under HSE06's, 2.14, so their edges may be other states than the real ones, or have other shapes.", "The remaining notes are on the crystal's structure and ground state.", "The crystal lies 36 meV per atom above another structure of this formula, one built by analogy with a form of KOs₂O₆, in space group P-1.", "Without a U, the gap in r²SCAN of a compound with moments on an open d shell can be several times too narrow."], "on_the_method": {"known_error": "We have no test on magnets or on bands as narrow as its electrons', whose masses depend strongly on the functional, and whose real carriers often hop as small polarons."}}, "run_times": {"this_property": ["r²SCAN single point with band energies, 6 runs (9 atoms, 300 k-points, spin-polarised): from 14 s (bands at 1 k-point) to 34 s (bands at 287 k-points) on 16 vCPUs (AMD EPYC), summing to 2.3 min.", "BoltzTraP2, band interpolation and Boltzmann transport (9 atoms, 10 bands, 627 irreducible k-points): 17 s on 4 vCPUs (Intel Xeon).", "Together these used 38 vCPU-minutes."]}}